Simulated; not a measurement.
{"formula": "CdGeN2", "space_group": "Pna2_1", "property": "point defect", "of": {"defect": "Al on Ge's site"}, "method": {"name": "r²SCAN supercell at one k-point, searched from several starting structures in PBEsol, relaxed in VASP, given its energies by single points in our DFT code, corrected for its size, and set against HSE06's band edges", "program": "VASP 6.6.1 for the supercells' structures, with our DFT code for their energies, our DFT code for the band edges and the permittivity, and pydefect 0.10.1 for the correction", "known_error": "Twenty-four acceptors' levels were 0.26 eV from measured ones on average, and mostly too deep, and localised holes were up to 0.8 eV too deep; formation energies were 0.5 eV off for Schottky and Frenkel pairs, nearly all in halides, and a like calculation of neutral oxygen vacancies was 0.8 eV off. All those tests but the oxygen vacancies' had VASP's energies for the supercells, and not our DFT code's. The cells weren't relaxed again in our DFT code, which would usually change the energies only slightly."}, "notes": ["Charges from +1 to −1 were calculated, in a supercell of 64 atoms whose images lie 10.4 Å apart. There, at one mean-value k-point, away from Γ, VASP relaxed nine defect structures with PBEsol, and then, with r²SCAN, the best at each charge that the defect held. A relaxation stops, often at its first step in the second functional, once it is predicted to gain under 4 meV more in the first or 8 meV in the second, and that gain is counted. One that runs out of steps may have up to 50 meV left. The size correction (after Kumagai and Oba) uses a static permittivity of 10.8 to 11.9 by axis.", "Only the nearest neighbours are listed, so longer bonds may be left out.", "The remaining notes are on the crystal's structure and ground state.", "The gap in r²SCAN is typically 20 to 30% too narrow, by our tests."], "caution": "Some of these results are doubtful; see the notes after them.", "values": {"host_band_gap_eV": 2.27, "stable_charges": null, "transition_levels": [{"charges": "0/-1", "above_valence_band_eV": null, "below_conduction_band_eV": null}], "formation_energy_with_fermi_level_at_valence_band_top_eV": {"+1": null, "0": 2.45, "-1": 3.02}, "formation_energy_with_fermi_level_in_mid_gap_eV": 1.89, "growth_for_these_energies": {"chemical_potentials_from_elements_at_0_K_eV": {"Al": -3.2, "Ge": -0.3}, "in_equilibrium_with": ["elemental Cd", "solid Ge₃N₄ from the Materials Project", "solid AlN from the Materials Project"]}, "unpaired_electrons": {"0": 1, "-1": 0}}, "structure": {"cell": {"a": 5.613, "b": 6.891, "c": 5.425}, "sites": [["Cd", "4a", 0.0789, 0.1236, 0], ["Ge", "4a", 0.0662, 0.6254, 0.0033], ["N", "4a", 0.0475, 0.5928, 0.3435], ["N", "4a", 0.1143, 0.1576, 0.4151]], "relaxed_in": "r²SCAN", "starting_structure": "a calculated one from the Materials Project"}, "ground_state": {"method": "r²SCAN", "program": "our DFT code", "energy_above_hull_meV_per_atom": 0, "magnetic_order": "none"}, "notes_on_the_results": {"notes": ["Aligned by the mean electrostatic potential, HSE06's valence-band top lies 0.56 eV below r²SCAN's, and its conduction-band bottom 0.22 eV above r²SCAN's, whose gap is 1.48 eV with the supercell's settings. Unless it is said below, a deep level stays put while those edges move, so its depth changes by that edge's shift.", "The formation energies and levels are from single points in our DFT code with r²SCAN, at the same k-point, on the structures that VASP relaxed: the perfect cell's and the defect's at charges of +1, 0 and −1, and also as the trapped hole distorts it. The elements' energies are our DFT code's too, as the chemical potentials are. The structures, the spins, the orbitals that decide which states count and the relaxation that follows a capture are VASP's. So are r²SCAN's own gap and band edges above.", "At the level (0/−1) the hole is localised on a single N (one with 1 Al, 2 Cd and 1 Ge neighbours), though it is at the point of spreading. Its energy is taken from the orbital that it empties, in the distorted cell with that orbital filled, since r²SCAN would spread it out, and moves with the valence-band top from r²SCAN to HSE06. In our tests holes that spread this far over their neighbours came out 0.2 to 0.3 eV too deep in a cell of the usual size. It isn't known whether the defect can turn positive, since no starting structure put a second hole into the first one's distortion.", "At a charge of −1, it has 4 N at 1.86 Å, where Ge had 4 N at 1.86 Å. At a charge of 0 the defect has the localised hole. 43% of its orbital is on one N, with 7% on one Cd nearby. The N's bond to Ge, of 1.84 Å, lengthens by 0.04 Å, its bond to Al, of 1.85 Å, lengthens by 0.04 Å, and its 2 bonds to Cd, of 2.21 to 2.24 Å, lengthen by between 0.04 and 0.07 Å.", "At a charge of +1 it or the atoms near it can rearrange, but the best such structure that was found didn't come out stable: it has 4 N at 1.80 to 1.91 Å, where Ge had 4 N at 1.86 Å, and lies 0.3 Å off the site, and one N atom has moved 1.2 Å off its site, and two N have formed a bond of 1.59 Å.", "By these energies the crystal can't form from N₂ at 1000 K and 1 bar (−1.03 eV for N), so the growth that needs the least of that gas is taken, whether or not it is the best.", "The following capture's numbers are only for information, and aren't settled, since the carrier is loosely trapped, and in GaN such a one's emission came out 0.8 eV too low. At a charge of 0 the defect can capture an electron from the conduction-band bottom, which frees 1.70 eV. The atoms then move, by 1.2 amu^½ Å in mass-weighted distance, and give 0.32 eV to phonons, so the emission peaks at 1.38 eV. Of that relaxation, 0.15 eV is the correction for the cell's size, mostly for the ions' polarisation beyond it. The motion and its forces are only those within the cell. By the forces that set off that motion, the phonons' mean energy is 60 meV, and so the Huang–Rhys factor is 5.4. That makes the band 0.33 eV wide at half its height in the cold, and 0.36 eV at 300 K. The two states' parabolas cross 1.5 eV up, which is the classical barrier to capture without light. Any error in HSE06's gap passes into these energies.", "With two or more holes, this defect may have a lower structure than the search found, since the atoms around it can then bond or move in more ways than were tried. So the values that this is likeliest to change aren't given, and the others are for the structures that were found."]}, "run_times": {"this_property": ["Our DFT code, r²SCAN single point, 6 runs: from 8 s (16 atoms, 48 k-points) to 43 s (64 atoms, 1 k-point, spin-polarised) on 4 vCPUs (Intel Xeon), summing to 2.5 min.", "Our DFT code, HSE06 single point with band energies (16 atoms, 90 k-points, bands at 1 k-point): 1.9 min on 16 vCPUs (AMD EPYC).", "Our DFT code, r²SCAN single point with band energies, 2 runs (16 atoms, 108 k-points): 14 s (bands at 4 k-points) and 28 s (bands at 14 k-points) on 4 vCPUs.", "Our DFT code, r²SCAN DFPT Γ-point phonons, permittivity and Born charges with their ground state (16 atoms, 120 k-points, further k-points of its own for the field's response): 9 s on one H100 GPU.", "pydefect, finite-size charge corrections, 12 runs: 2 to 5 s each on 4 vCPUs (AMD EPYC), summing to 34 s.", "Its runs, timed or not, include those on the perfect crystal, and any on an element, but not those behind its hull of competing phases."]}}